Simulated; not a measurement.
{"series": "Metals at charge +1 in organosilicate glass (SiCOH) with CH₂ as a quarter of its bridges", "what_changes": "the metal", "about": "These values are gathered from the members' own records, and the series may have further members that aren't given here. A pair of members is compared in the methods that have both. The methods disagree on it if two put it in opposite orders, each by more than any stated margin, and it's otherwise too close to tell if one is within that margin. Signs are counted likewise. A percentage is null where the mean size is within the margin. Agreement between methods doesn't show that they're right.", "quantities": [{"quantity": "the barrier to moving 10 Å from the lowest site, in eV", "methods_and_checks": ["Plane-wave PAW DFT, at Γ, as means over one to four periodic amorphous cells. The cells were quenched by a learned potential, or built by bond switching with an assumed chemistry and annealed by one, and then relaxed by DFT. r²SCAN found the structures. The other methods are single points at its lowest sites and its one or two highest tops, and may themselves prefer others. DD-PBE0 is PBE0 with 1/ε∞ of exact exchange. The guest is one added atom, and a charge is the whole cell's. The barriers missed their check, as singly charged ions' barriers in SiO₂ and As₂Se₃ were about a quarter too low, and most other films and charges are unchecked. Cells scatter by about 20%, and barriers over 2.8 eV are usually too high, as lower chains are missed."], "members": [{"member": "Li", "note": "r²SCAN's cells give 0.73, 0.66 and 0.61.", "r²SCAN": 0.67, "PBEsol": 0.65, "HSE06": 0.68}, {"member": "Na", "note": "r²SCAN's cells give 0.62, 0.66 and 0.80.", "r²SCAN+rVV10": 0.7, "HSE06": 0.68, "DD-PBE0": 0.7}, {"member": "Al", "note": "Some have doubts on their state or path.", "r²SCAN": 3.36, "r²SCAN+rVV10": 3.33, "PBEsol": 3.02, "HSE06": 3.44, "DD-PBE0": 3.69}, {"member": "K", "r²SCAN": 1.0, "PBEsol": 0.94, "DD-PBE0": 1.01}, {"member": "Ti", "note": "Some have doubts on their state or path.", "r²SCAN": 2.02, "r²SCAN+rVV10": 2.03, "HSE06": 1.99, "DD-PBE0": 2.14}, {"member": "V", "note": "Some have doubts on their state or path.", "r²SCAN": 1.23, "r²SCAN+rVV10": 1.24, "PBEsol": 1.16, "DD-PBE0": 1.12}, {"member": "Cr", "r²SCAN": 0.9, "r²SCAN+rVV10": 0.92, "HSE06": 0.85}, {"member": "Mn", "note": "Some have doubts on their state or path.", "HSE06": 0.9, "DD-PBE0": 0.94}, {"member": "Co", "note": "r²SCAN's cells give 0.76, 0.93 and 0.76.", "r²SCAN": 0.82, "r²SCAN+rVV10": 0.85, "PBEsol": 0.84, "DD-PBE0": 0.65}, {"member": "Ni", "note": "Some have doubts on their state or path.", "r²SCAN+rVV10": 0.94, "PBEsol": 0.92}, {"member": "Cu", "note": "r²SCAN's cells give 0.76, 0.87 and 0.69."}, {"member": "Ga", "note": "r²SCAN's cells give 0.83, 0.60 and 0.73.", "r²SCAN+rVV10": 0.7, "HSE06": 0.75, "DD-PBE0": 0.75}, {"member": "Rb", "note": "Some have doubts on their state or path.", "r²SCAN": 1.32, "r²SCAN+rVV10": 1.31, "PBEsol": 1.2, "HSE06": 1.35, "DD-PBE0": 1.36}, {"member": "Y", "note": "Some have doubts on their state or path.", "r²SCAN": 3.26, "PBEsol": 2.93, "HSE06": 3.32, "DD-PBE0": 3.58}, {"member": "Nb", "note": "Some have doubts on their state or path.", "r²SCAN": 2.44, "r²SCAN+rVV10": 2.45, "PBEsol": 2.2, "HSE06": 2.4, "DD-PBE0": 2.49}, {"member": "Mo", "note": "Some have doubts on their state or path.", "r²SCAN": 1.09, "r²SCAN+rVV10": 1.1, "PBEsol": 1.29, "DD-PBE0": 0.96}, {"member": "Ag", "note": "r²SCAN's cells give 0.79, 0.55 and 0.89."}, {"member": "Cs", "note": "Some have doubts on their state or path.", "r²SCAN": 1.49, "r²SCAN+rVV10": 1.45, "PBEsol": 1.35, "HSE06": 1.55, "DD-PBE0": 1.49}, {"member": "La", "note": "Some have doubts on their state or path.", "PBEsol": 2.71, "HSE06": 3.14, "DD-PBE0": 3.33}, {"member": "Ta", "note": "Some have doubts on their state or path.", "r²SCAN": 3.16, "r²SCAN+rVV10": 3.18, "PBEsol": 2.9, "HSE06": 3.07, "DD-PBE0": 3.17}, {"member": "W", "note": "Some have doubts on their state or path.", "r²SCAN+rVV10": 4.25, "PBEsol": 4.57, "HSE06": 4.17, "DD-PBE0": 4.18}, {"member": "Ir", "note": "Some have doubts on their state or path.", "r²SCAN+rVV10": 4.04, "HSE06": 3.87, "DD-PBE0": 3.66}, {"member": "Tl", "r²SCAN": 0.98, "r²SCAN+rVV10": 0.98, "HSE06": 1.01, "DD-PBE0": 1.01}]}]}